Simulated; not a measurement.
{"formula": "Tl2SrZnF6", "space_group": "C2/m", "property": "refractive index and optical absorption", "method": {"name": "r²SCAN by independent particles, moved to HSE06's gap, without excitons, local fields, phonons or spin–orbit coupling", "program": "dft", "known_error": "In our tests on 54 crystals with direct gaps over 1.2 eV, it missed the refractive index measured below the gap by 3% on average, while Abbe numbers were about a quarter too high, and absorption near the edge was often only half the measured."}, "notes": ["If p, d or f levels of Tl form a band edge, spin–orbit coupling mixes them, which can brighten a weak or forbidden transition, though not one that parity forbids, and can shrink the spread between polarisations.", "The onsets share the error of HSE06's gap. In our tests on ten halides of Tl or Pb, HSE06 without spin–orbit coupling missed the measured gap by 0.3 eV on average, either way.", "In our tests on five halides of Tl or Pb, HSE06's gap with the coupling was 0.4 to 1.0 eV narrower than the measured one.", "Coordinates of k are in the reciprocal axes of the conventional cell.", "The remaining notes are on the crystal's structure and ground state.", "Without spin–orbit coupling, the gap in r²SCAN of a halide of Tl or Pb is typically about 10% too narrow.", "With spin–orbit coupling a gap in r²SCAN is usually too narrow, so it needn't be nearer the real one than the gap without."], "caution": "Some of these results are doubtful; see the notes after them.", "values": {"refractive_index_at_long_wavelengths": 1.73, "electronic_permittivity": 3.01, "refractive_index_at_589_nm": 1.76, "birefringence_at_long_wavelengths": 0.008, "birefringence_at_589_nm": 0.009, "abbe_number": 35, "onset_of_direct_absorption_at_1_per_μm_eV": 5.4, "onset_above_band_gap_eV": 0.12, "onset_of_direct_absorption_at_10_per_μm_eV": 5.65, "direct_absorption_at_589_nm_per_μm": 0, "efficiency_of_an_ideal_solar_cell_0.5_μm_thick_by_direct_absorption_percent": 0.0}, "structure": {"cell": {"a": 10.567, "b": 6.084, "c": 6.335, "beta": 124.36}, "sites": [["Tl", "4i", 0.2394, 0, 0.7249], ["Sr", "2a", 0, 0, 0], ["Zn", "2d", 0, 0.5, 0.5], ["F", "4i", 0.2722, 0, 0.2227], ["F", "8j", 0.0357, 0.2613, 0.3117]], "relaxed_in": "r²SCAN", "starting_structure": "a calculated one from the Alexandria database"}, "ground_state": {"method": "r²SCAN", "program": "dft", "energy_above_hull_meV_per_atom": 49, "magnetic_order": "none"}, "notes_on_the_results": {"notes": ["Every transition is moved up by 0.74 eV, which makes the least direct gap 5.28 eV, as in HSE06. That is also its band gap.", "The transition across r²SCAN's least direct gap, at the zone-boundary point k = (1, 0, 0), is forbidden or nearly so: its Kane energy 2|p|²/m is under 0.01 eV. The first transition at that point whose mean Kane energy is 1 eV or more lies 0.11 eV higher.", "Some polarisation reaches 1 per μm at 5.38 eV, and at 5.58 eV all of them do, a spread of 0.20 eV. The first polarisation lies perpendicular to the bc plane and the last along c, 88° apart.", "Up to 12 eV, the mean ε₂, smoothed by 0.1 eV, has peaks of 3.5 at 6.7 eV, 4.7 at 8.2 eV and 2.0 at 11.3 eV.", "Spin–orbit coupling, which is left out, narrows the least direct gap by 0.20 eV, and may move the onsets by as much."]}, "run_times": {"this_property": ["HSE06 single point with band energies (10 atoms, 3×3×3 k-mesh, bands at 6 k-points): 11 s on 16 vCPUs (Intel Xeon).", "r²SCAN single point with independent-particle optics (10 atoms, 5×5×5 k-mesh, 85 bands, k·p interpolation between the k-points): 50 s on 4 vCPUs (Intel Xeon).", "r²SCAN single point with independent-particle optics (10 atoms, 5×5×5 k-mesh, 1 k-point for the optics, 27 empty bands): 21 s on 4 vCPUs (Intel Xeon).", "Together these used 7.7 vCPU-minutes."]}}